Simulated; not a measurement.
{"formula": "Ti3CrCo2", "space_group": "P4/mmm", "property": "electric field gradients and quadrupole couplings", "method": {"name": "r²SCAN", "program": "dft", "known_error": "In our tests on 74 crystals, none a known magnet or with a U, 83 quadrupole couplings lay typically 10% from the measured ones, but small ones can be far off, and in four salts with nearly degenerate d orbitals Fe's Mössbauer splittings were mostly 1.6 to 3 times too large."}, "notes": ["The gradients are for atoms at rest. Vzz is the tensor's principal value of largest size. A coupling is the size of eQVzz/h, for the isotope's tabulated quadrupole moment Q (Stone, IAEA, INDC(NDS)-0833, 2021). A site's number counts its element's sites in the structure's order.", "The gradients are those of the magnetic state, whose order, uneven filling of the orbitals or slight distortion can give a site a gradient or an asymmetry that the structure's symmetry forbids. Where it makes a site's atoms differ, the largest is given. An NQR line leaves out the hyperfine field of that order, which would split it.", "The remaining notes are on the crystal's structure and ground state.", "r²SCAN puts the magnetic metals Cr, Fe and Co too low in energy beside many of their compounds, so one that has been made can seem unstable, most of all where that element is among its competing phases.", "r²SCAN can give a metal moments that are too large, or that the real one lacks, and can choose the wrong order."], "caution": "Some of these results are doubtful; see the notes after them.", "values": {"sites": {"Ti1": {"Vzz_1e21_V_per_m2": 0.33, "asymmetry": 0.0, "isotope": "49Ti", "quadrupole_coupling_size_MHz": 1.98, "highest_NQR_line_MHz": 0.424}, "Ti2": {"Vzz_1e21_V_per_m2": 0.31, "asymmetry": 0.0, "isotope": "49Ti", "quadrupole_coupling_size_MHz": 1.83, "highest_NQR_line_MHz": 0.392}, "Cr": {"Vzz_1e21_V_per_m2": 3.49, "asymmetry": 0.0, "isotope": "53Cr", "quadrupole_coupling_size_MHz": 12.6, "highest_NQR_line_MHz": 6.32}, "Co": {"Vzz_1e21_V_per_m2": -1.58, "asymmetry": 0.0, "Vzz_axis": "along c", "isotope": "59Co", "quadrupole_coupling_size_MHz": 16.0, "highest_NQR_line_MHz": 3.44}}}, "structure": {"cell": {"a": 2.993, "c": 9.13}, "sites": [["Ti", "1a", 0, 0, 0], ["Ti", "2g", 0, 0, 0.3287], ["Cr", "1d", 0.5, 0.5, 0.5], ["Co", "2h", 0.5, 0.5, 0.1601]], "relaxed_in": "r²SCAN", "starting_structure": "a calculated one from the Alexandria database"}, "ground_state": {"method": "r²SCAN", "program": "dft", "energy_above_hull_meV_per_atom": 27, "magnetic_order": "ferrimagnetic"}, "notes_on_the_results": {"notes": ["By Löwdin's projections, Co's d orbitals hold 7.82 electrons, and dxy + dx²−y² − (dxz + dyz)/2 − dz² is 0.00, with z along the axis of Vzz. These counts move charge from anions to cations, so they compare only between sites with like neighbours, and to about 0.03 electron. A positive imbalance makes Vzz more positive, but uneven p orbitals, which aren't counted, often outweigh it.", "At Ti1, Ti2 and Cr, a coarser mesh of k-points may change the gradient by up to a quarter, or by 0.04 × 10²¹ V/m² where it is small."]}, "run_times": {"this_property": ["r²SCAN single point with electric field gradients, 2 runs (6 atoms, spin-polarised): 37 s (2,250 k-points) and 56 s (4,704 k-points) on 16 vCPUs (AMD EPYC).", "r²SCAN single point (6 atoms, 1,152 k-points, spin-polarised): 87 s on 4 vCPUs (Intel Xeon).", "Together these used 31 vCPU-minutes."]}}